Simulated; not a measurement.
{"formula": "Hf3TaNi2", "space_group": "Fmm2", "property": "plasma frequency and Fermi velocity", "method": {"name": "r²SCAN", "program": "The DFT code and BoltzTraP2 26.3.1", "known_error": "In our tests on 28 metals, its plasma frequencies missed the measured ones by 13% in the median and were mostly too high, most of all in the magnets Fe and FeSn, at 1.7 and 2.6 times the measured."}, "notes": ["BoltzTraP2 interpolated the bands from 865 irreducible k-points. The sums over the Fermi surface are at 300 K, without spin–orbit coupling. The plasma frequency is Drude's, unscreened. All electrons are taken to have one mean free path λ, which isn't calculated. Correlations that make electrons heavier are left out."], "values": {"plasma_frequency_eV": 2.74, "rms_fermi_velocity_1e5_m_per_s": 2.62, "resistivity_times_mean_free_path_1e-16_ohm_m2": 18.3, "lowest_plasma_frequency_eV": 2.25, "highest_plasma_frequency_eV": 3.14, "resistivity_times_mean_free_path_along_best_axis_1e-16_ohm_m2": 14.0, "resistivity_times_mean_free_path_along_worst_axis_1e-16_ohm_m2": 25.8}, "structure": {"cell": {"a": 5.097, "b": 9.023, "c": 8.875}, "sites": [["Hf", "4a", 0, 0, 0], ["Hf", "8c", 0, 0.161, 0.3391], ["Ta", "4a", 0, 0, 0.6748], ["Ni", "8b", 0.25, 0.25, 0.0903]], "relaxed_in": "r²SCAN", "starting_structure": "a calculated one from the Open Quantum Materials Database"}, "ground_state": {"method": "r²SCAN", "program": "dft", "energy_above_hull_meV_per_atom": 48, "magnetic_order": "none"}, "notes_on_the_results": {"notes": ["The plasma frequency is 3.14 eV along a, 2.77 along b and 2.25 along c, with a root mean square of 2.74. On their own k-mesh, these sums have 0.71 states per eV and atom at the Fermi level.", "The resistivity times λ is 14.0 × 10⁻¹⁶ Ω m² along a, 18.5 along b and 25.8 along c, with a harmonic mean of 18.3."]}, "run_times": {"this_property": ["r²SCAN single point with band energies (6 atoms, 8×8×8 k-mesh, bands at 125 k-points): 34 s on 4 vCPUs (AMD EPYC).", "r²SCAN single point with band energies, 4 runs (6 atoms, 8×8×8 k-mesh): from 13 s (bands at 343 k-points) to 27 s (bands at 865 k-points) on 16 vCPUs (AMD EPYC), summing to 73 s.", "BoltzTraP2, band interpolation and Boltzmann transport, 3 runs (6 atoms, 7 bands): from 4 s (343 irreducible k-points) to 6 s (865 irreducible k-points) on 4 vCPUs (AMD EPYC), summing to 15 s.", "Together these used 23 vCPU-minutes."]}}